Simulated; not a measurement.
{"film": "amorphous Sn–Zn oxide (Sn:Zn = 2:1)", "defect": "one added H", "series": "Added H atoms in amorphous Sn–Zn oxide (Sn:Zn = 2:1), from site to site", "method": "Plane-wave PAW DFT in our DFT code, at the one k-point (¼, ¼, ¼) and at the film's own fixed lattice. r²SCAN found the structures, with the middle of a smooth cutoff at 330 eV in the searches and then at 540 eV. HSE06, DD-PBE0 and HISS are single points at those structures, at 510 eV. DD-PBE0 has 1/ε∞ = 0.261 of exact exchange, by the film's calculated ε∞, and HISS is a double range-separated hybrid. An even number of electrons was relaxed without spin, and then tested for a lower magnetic state in r²SCAN, but in the hybrids only at saddles with a narrow gap. \"HSE06, relaxed\" is no single point, but has each structure converged again in HSE06. At each charge DFT relaxed starting structures about the site, and for a full shell that stayed there a learned potential proposed more. The lowest form at the site was taken, which needn't be the lowest in the cell. Where hops were searched, it then settled, step by step, into any lower minimum that it reaches with its electrons kept, either over less than 0.2 eV or, if that minimum is no hop away, by a way no higher than its lowest hop. Values are for the settled form unless they say otherwise. H was searched throughout one sphere, of radius 3.5 Å about an O, so its forms lie at different places. At +1 it's a hydroxyl. At −1 it was searched as H⁻ on metal, and separately as a hydroxyl beside two electrons that metals trap within 4.2 Å of the H, and a level takes the lower of those in each method unless it says otherwise. That second search mostly began by drawing two metals together as the O between them made way, or by making room for a lone pair on any Sn, Sb or Ge. It had no learned potential, hops or settling, so how fast its form arises is unknown, and charge 0 wasn't started from it. A hop moves an O or H by over 1.5 Å to another site, or changes what an H is bonded to. It keeps any trapped electrons at every minimum and saddle on its way, and in r²SCAN has a barrier back of at least 0.15 eV. Its barrier is r²SCAN's highest saddle over the start, with no zero-point energy or correction for images. Where it has several, those within 0.1 eV of that one were tested too, and some lower ones, as where its prefactor is large. Its rate adds the waiting time over any of them that lengthens the wait by a quarter or more in some method. An untested one may still be the slowest. A rate is along that one way, and counts no time in any minimum but the start. A hop's end may fall further. A single hop may be undone, so these aren't the activation energies of diffusion. Climbing-image nudged elastic bands (NEBs) ran towards the likeliest neighbouring minima. A saddle was sought at each hump, and any that converged was relaxed down both sides, until saddles, or NEBs with no hump, joined the two ends, or a few rounds had run. The lowest hops found are given, with each sort of end in turn. Rates are from harmonic transition-state theory with quantum modes and no thermal expansion, times Skodje and Truhlar's tunnelling factor for a parabolic barrier. A prefactor is one saddle's rate divided by exp(−barrier/kT), so it includes the zero-point energy, which the barrier leaves out. Every method's rate has r²SCAN's prefactor, in which any other mode within 15 cm⁻¹ of zero counts as 15. The modes are the whole cell's, at the lower cutoff. Structures and charges are r²SCAN's. A metal counts as bonded to O and to H within 2.6 and 2.35 Å for Sn and 2.5 and 2.25 Å for Zn. A bond to O is broken or made if it passes that by 0.15 Å on both sides. Coordinates are in Å from the O, the vacant site, the H or the middle of two H.", "film's_making": "The film is modelled by 6 cubic and periodic cells of 152 atoms, with no surface and no hydrogen of their own. They're fully oxidised (Sn at +4, Zn at +2), so no cation dopes them, and they have no carriers. A learned potential cooled each from a melt, at 30 K/ps from 1,900 to 700 K, at no pressure. Its cations began mixed at random, and cells so small can't show whether they would separate. r²SCAN relaxed the cells to zero pressure, though a cube keeps a shear stress, mostly of 1 to 2 GPa, and aged them: it put a vacancy (neutral, and +2) or a proton at each O, or a hydride beside each metal atom, relaxed, undid that and relaxed again, and kept forms that were over 0.04 eV lower with no O–O or metal–metal bond. A wider search can still find lower ones. A sputtered or ALD film isn't made so, and its structure may differ.", "known_errors": "A random sample of defects was repeated, across some tens of amorphous oxides of In or Sn with various other cations. At the same structures, 55 r²SCAN barriers differed in VASP by 0.04 eV (root mean square; 5% of their mean). Against the RPA at the same structures, 227 barriers differed by 14% of their mean in r²SCAN, 8% in HSE06, 7% in DD-PBE0 and 18% in HISS (root mean squares). On average r²SCAN's were 7% lower, and HISS's 7% higher. The following tests are of the same methods in amorphous In–Ga–Zn oxides, and not in this film. At 34 sites r²SCAN's search was repeated with twice the effort and another seed. Of their 50 lowest barriers, 37 stayed within 0.05 eV. The rest moved by a median of 24%, and three several-fold, mostly as the defect began in another form. At the full cutoff and with opposite finite differences, 12 hops' r²SCAN prefactors moved by 0.08 of a decade (root mean square; 20%), but the harmonic approximation itself wasn't tested. Converged again in cells eight times as large, in r²SCAN at the lower cutoff, 61 barriers moved by 0.10 eV (root mean square; 12% of their mean), and most where the defect rearranges the film widely. Nine more had saddles whose filled level lay over r²SCAN's conduction edge or within 0.3 eV of it, and at least four of those ionised. Even with their electrons kept at the defect, the nine fell by 25% on average (17% in HSE06 at those structures), and two by over 75%. ", "lab_check": "Nothing that this method gives for defects in this film has been checked against measurements. Against six measured amorphous oxides with Sn or Mg, HSE06's gaps were on average 31% too narrow, and HISS's and DD-PBE0's 12 and 15% off (root mean squares). What follows is of the same method in oxides of In, Ga and Zn alone. We found no measurement of single hops in a film, or of H⁻'s, so only H⁺'s long-range diffusion was tested. For H⁺ in crystalline In₂O₃, HSE06's diffusivity at 450 °C was 6 times the measured one, within our bar of 30 times, but its activation energy was 44% (0.21 eV) too high, which misses our bar of 25%. In amorphous InGaZnO₄, HSE06's diffusivity (a geometric mean of eight cells) was off from four measured ones by a factor of 12 (from the logarithms' root mean square), within the bar of 30, being about 12 times too low at 100 °C and 19 times too high at 400. Its activation energy was 54% (0.44 eV) over the slope through those four, which misses the bar of 25%, and the other methods' were 46 to 68% over. The search was widened after the first comparison, in which HSE06 had a factor of 14 and 61%. The four are from one study, by way of a later paper's figure, of films rich in H whose ratio we took to be 1:1:1, and don't lie on one line: deuterium's slope up to 200 °C is 0.89 eV, and H's from 300 °C is 1.29. In crystalline ZnO, where we set no bar as measured slopes disagree, HSE06's diffusivity at 300 °C was about 85 times two measured ones, which traps may lower. Models of films' anneals and transistors' drift that were built on like calculations have missed their tests against measurements.", "cell": {"atoms": "Sn38 Zn19 O95", "side_Å": 12.4, "film's_density_g/cm³": 6.33}, "site": "cell 5, site 134, an O that was chosen at random, apart from its cell's others", "charges": [{"charge": "+1", "start": {"hydrogen_is": "a hydroxyl", "hydrogen": [{"nearest_O_Å": 0.972, "next_O_Å": 2.17, "between_those_O_Å": 2.68, "nearest_O's_metals": "Zn at 2.12 Å (4 O), Sn at 2.20 Å (6 O), Sn at 2.30 Å (7 O)", "Bader_charge_e": 0.6}]}, "search": "16 relaxations at neighbouring places, 29 NEBs and 29 saddles", "hops": [{"hop": "the proton moves to another O", "saddles_on_the_way": 1, "H_moves_Å": [1.26], "film's_change": {"furthest_move": "Zn by 0.50 Å"}, "saddle": {"its_unstable_mode_moves_most": "H", "hydrogen": [{"nearest_O_Å": 1.219, "next_O_Å": 1.26, "between_those_O_Å": 2.39, "nearest_O's_metals": "Zn at 1.99 Å (4 O), Sn at 2.07 Å (6 O), Zn at 2.11 Å (4 O)", "Bader_charge_e": 0.62}], "atoms_within_3.5_Å_of_the_moving_H_xyz": "H 0.00 0.00 0.00; O -0.52 0.21 1.08; O 0.03 -0.65 -1.08; Zn -1.20 -1.60 0.25; O -1.79 1.38 -1.36; Sn -2.32 1.10 0.61; Zn 0.08 0.86 2.87; Sn -0.79 0.28 -2.90; O -2.94 -0.77 -0.13; O 2.83 -1.20 -0.60; Sn 1.46 -2.04 -1.89; O 1.17 -1.90 2.40; O 1.10 -3.23 -0.22; O 2.85 1.75 0.77", "imaginary_wavenumber_cm⁻¹": 1150}, "end": {"hydrogen_is": "a hydroxyl", "hydrogen": [{"nearest_O_Å": 0.975, "next_O_Å": 2.16, "between_those_O_Å": 2.73, "nearest_O's_metals": "Zn at 2.02 Å (4 O), Sn at 2.11 Å (6 O), Zn at 2.27 Å (4 O)", "Bader_charge_e": 0.62}]}, "end_over_the_start_eV": {"r²SCAN": 0.04, "HSE06": -0.02, "DD-PBE0": -0.02, "HISS": -0.07, "HSE06, relaxed": -0.02}, "barrier_eV": {"r²SCAN": 0.43, "HSE06": 0.43, "DD-PBE0": 0.44, "HISS": 0.5, "HSE06, relaxed": 0.42}, "barrier's_range_across_methods": {"eV": 0.08, "percent_of_their_mean": 17}, "zero-point_change_eV": -0.12, "rates": {"100 °C": {"prefactor_THz": 1000.0, "log10_of_the_rate_per_second": {"r²SCAN": 9.2, "HSE06": 9.2, "DD-PBE0": 9.1, "HISS": 8.3, "HSE06, relaxed": 9.3}, "range_in_decades": 1.0, "H's_rate_over_D's": 6.0}, "250 °C": {"prefactor_THz": 220.0, "log10_of_the_rate_per_second": {"r²SCAN": 10.2, "HSE06": 10.2, "DD-PBE0": 10.1, "HISS": 9.5, "HSE06, relaxed": 10.3}, "range_in_decades": 0.7, "H's_rate_over_D's": 3.4}, "400 °C": {"prefactor_THz": 110.0, "log10_of_the_rate_per_second": {"r²SCAN": 10.8, "HSE06": 10.8, "DD-PBE0": 10.8, "HISS": 10.3, "HSE06, relaxed": 10.9}, "range_in_decades": 0.6, "H's_rate_over_D's": 2.6}}}, {"hop": "the proton moves to another O", "saddles_on_the_way": 2, "H_moves_Å": [3.25], "film's_change": {"furthest_move": "Zn by 0.54 Å", "move_over_0.5_Å": "1 Zn"}, "saddle": {"its_unstable_mode_moves_most": "H", "hydrogen": [{"nearest_O_Å": 1.237, "next_O_Å": 1.25, "between_those_O_Å": 2.46, "nearest_O's_metals": "Sn at 2.11 Å (6 O), Zn at 2.16 Å (4 O), Sn at 2.37 Å (7 O), Zn at 2.45 Å (5 O)", "Bader_charge_e": 0.6}], "atoms_within_3.5_Å_of_the_moving_H_xyz": "H 0.00 0.00 0.00; O -1.04 0.10 0.67; O 1.18 0.06 -0.40; Zn 0.44 -0.83 1.94; O 0.00 -2.31 0.50; O -0.18 2.36 -0.49; O -0.41 -0.63 -2.40; Sn -0.53 1.99 1.47; Sn 0.80 1.23 -2.08; Zn -0.02 -2.28 -1.45; O 0.97 1.01 2.32; Zn -1.92 -2.17 0.92; O -2.89 0.93 -1.15; Sn 2.92 -1.07 -0.95; O -2.40 -2.17 -1.04", "imaginary_wavenumber_cm⁻¹": 1181}, "end": {"hydrogen_is": "a hydroxyl", "hydrogen": [{"nearest_O_Å": 0.979, "next_O_Å": 1.92, "between_those_O_Å": 2.88, "nearest_O's_metals": "Sn at 2.22 Å (6 O), Sn at 2.23 Å (7 O), Zn at 2.30 Å (5 O), Zn at 2.41 Å (5 O)", "Bader_charge_e": 0.6}]}, "end_over_the_start_eV": {"r²SCAN": -0.24, "HSE06": -0.28, "DD-PBE0": -0.28, "HISS": -0.32, "HSE06, relaxed": -0.28}, "barrier_eV": {"r²SCAN": 0.89, "HSE06": 0.94, "DD-PBE0": 0.96, "HISS": 1.08, "HSE06, relaxed": 0.95}, "barrier's_range_across_methods": {"eV": 0.19, "percent_of_their_mean": 20}, "zero-point_change_eV": -0.14, "rates": {"100 °C": {"prefactor_THz": 1100.0, "log10_of_the_rate_per_second": {"r²SCAN": 3.1, "HSE06": 2.3, "DD-PBE0": 2.1, "HISS": 0.5, "HSE06, relaxed": 2.3}, "range_in_decades": 2.5, "H's_rate_over_D's": 6.4}, "250 °C": {"prefactor_THz": 210.0, "log10_of_the_rate_per_second": {"r²SCAN": 5.8, "HSE06": 5.2, "DD-PBE0": 5.1, "HISS": 4.0, "HSE06, relaxed": 5.2}, "range_in_decades": 1.8, "H's_rate_over_D's": 3.4}, "400 °C": {"prefactor_THz": 99.0, "log10_of_the_rate_per_second": {"r²SCAN": 7.4, "HSE06": 6.9, "DD-PBE0": 6.8, "HISS": 5.9, "HSE06, relaxed": 6.9}, "range_in_decades": 1.4, "H's_rate_over_D's": 2.6}}}, {"hop": "the proton moves to another O", "saddles_on_the_way": 1, "H_moves_Å": [1.33], "film's_change": {"furthest_move": "O by 0.72 Å", "move_over_0.5_Å": "1 O", "bonds_broken": "1 Sn–O and 1 Zn–O"}, "saddle": {"its_unstable_mode_moves_most": "H", "hydrogen": [{"nearest_O_Å": 1.197, "next_O_Å": 1.24, "between_those_O_Å": 2.32, "nearest_O's_metals": "Zn at 1.97 Å (4 O), Sn at 2.08 Å (6 O), Sn at 2.20 Å (7 O)", "Bader_charge_e": 0.62}], "atoms_within_3.5_Å_of_the_moving_H_xyz": "H 0.00 0.00 0.00; O -0.80 0.86 -0.24; O 0.40 -1.13 -0.33; Sn -0.35 -0.12 -2.15; Zn -0.64 -1.92 1.20; O -0.41 -0.36 2.33; Sn -1.91 0.69 1.52; Zn -0.27 2.68 -0.77; O -2.56 -1.14 0.68; O 0.52 1.74 -2.42; O 1.47 -1.16 -2.62; Sn 1.88 -2.42 -1.08; O -1.58 -1.88 -2.28; O 1.30 3.15 0.11", "imaginary_wavenumber_cm⁻¹": 1024}, "end": {"hydrogen_is": "a hydroxyl", "hydrogen": [{"nearest_O_Å": 0.979, "next_O_Å": 2.04, "between_those_O_Å": 2.52, "nearest_O's_metals": "Zn at 1.99 Å (4 O), Sn at 2.16 Å (6 O), Sn at 2.26 Å (7 O)", "Bader_charge_e": 0.62}]}, "end_over_the_start_eV": {"r²SCAN": 0.82, "HSE06": 0.75, "DD-PBE0": 0.75, "HISS": 0.69, "HSE06, relaxed": 0.74}, "barrier_eV": {"r²SCAN": 1.1, "HSE06": 1.07, "DD-PBE0": 1.08, "HISS": 1.11, "HSE06, relaxed": 1.06}, "barrier's_range_across_methods": {"eV": 0.05, "percent_of_their_mean": 5}, "zero-point_change_eV": -0.12, "rates": {"100 °C": {"prefactor_THz": 1000.0, "log10_of_the_rate_per_second": {"r²SCAN": 0.2, "HSE06": 0.6, "DD-PBE0": 0.5, "HISS": 0.0, "HSE06, relaxed": 0.7}, "range_in_decades": 0.7, "H's_rate_over_D's": 5.0}, "250 °C": {"prefactor_THz": 290.0, "log10_of_the_rate_per_second": {"r²SCAN": 3.9, "HSE06": 4.2, "DD-PBE0": 4.1, "HISS": 3.8, "HSE06, relaxed": 4.3}, "range_in_decades": 0.5, "H's_rate_over_D's": 3.1}, "400 °C": {"prefactor_THz": 150.0, "log10_of_the_rate_per_second": {"r²SCAN": 5.9, "HSE06": 6.2, "DD-PBE0": 6.1, "HISS": 5.9, "HSE06, relaxed": 6.3}, "range_in_decades": 0.4, "H's_rate_over_D's": 2.5}}}]}, {"charge": "−1", "start": {"hydrogen_is": "H on metal", "hydrogen": [{"nearest_O_Å": 2.493, "its_metals": "Sn at 1.73 Å (5 O)", "Bader_charge_e": -0.34}]}, "search": "22 relaxations at neighbouring places, 11 NEBs and 16 saddles", "ionising": "It can give electrons to the conduction band, as it becomes a hydroxyl. In r²SCAN the lowest such way found has its top 0.87 eV over the start. That is only an upper bound, and has no rate, since the band lies well over its true edge at this k-point. That way is lower than any hop that was found at this charge, so in r²SCAN it would probably ionise first.", "hops": [{"hop": "H moves among the metals", "saddles_on_the_way": 1, "H_moves_Å": [2.46], "film's_change": {"furthest_move": "O by 1.07 Å", "move_over_0.5_Å": "2 O", "bonds_broken": "2 Sn–O", "bonds_made": "1 Zn–O"}, "saddle": {"its_unstable_mode_moves_most": "H", "hydrogen": [{"nearest_O_Å": 2.158, "its_metals": "Sn at 1.77 Å (4 O), Sn at 2.14 Å (6 O)", "Bader_charge_e": -0.39}], "atoms_within_3.5_Å_of_the_moving_H_xyz": "H 0.00 0.00 0.00; Sn -0.41 -1.02 -1.38; Sn -1.07 -0.78 1.68; O 1.87 0.37 -1.01; O 0.79 0.00 2.09; O -2.06 -0.91 -0.23; Zn 2.00 0.84 0.82; O -1.77 1.17 1.80; O 1.03 -2.39 -1.11; O 0.11 0.11 -3.00; O 0.08 -2.59 1.73; O 0.89 2.80 1.11; Sn 1.49 1.70 -2.51; Zn 2.76 -1.31 -1.63", "imaginary_wavenumber_cm⁻¹": 112}, "end": {"hydrogen_is": "H on metal", "hydrogen": [{"nearest_O_Å": 2.283, "its_metals": "Sn at 1.78 Å (5 O), Sn at 1.82 Å (4 O)", "Bader_charge_e": -0.43}]}, "end_over_the_start_eV": {"r²SCAN": 0.59, "HSE06": 0.53, "DD-PBE0": 0.53, "HISS": 0.44, "HSE06, relaxed": 0.53}, "barrier_eV": {"r²SCAN": 0.89, "HSE06": 0.87, "DD-PBE0": 0.87, "HISS": 0.88, "HSE06, relaxed": 0.87}, "barrier's_range_across_methods": {"eV": 0.02, "percent_of_their_mean": 3}, "zero-point_change_eV": -0.01, "rates": {"100 °C": {"prefactor_THz": 6.4, "log10_of_the_rate_per_second": {"r²SCAN": 0.8, "HSE06": 1.1, "DD-PBE0": 1.0, "HISS": 0.9, "HSE06, relaxed": 1.1}, "range_in_decades": 0.3, "H's_rate_over_D's": 1.1}, "250 °C": {"prefactor_THz": 6.7, "log10_of_the_rate_per_second": {"r²SCAN": 4.3, "HSE06": 4.5, "DD-PBE0": 4.4, "HISS": 4.3, "HSE06, relaxed": 4.5}, "range_in_decades": 0.2, "H's_rate_over_D's": 1.1}, "400 °C": {"prefactor_THz": 6.8, "log10_of_the_rate_per_second": {"r²SCAN": 6.2, "HSE06": 6.3, "DD-PBE0": 6.3, "HISS": 6.2, "HSE06, relaxed": 6.3}, "range_in_decades": 0.2, "H's_rate_over_D's": 1.1}}}, {"hop": "H moves among the metals", "saddles_on_the_way": 1, "H_moves_Å": [2.6], "film's_change": {"furthest_move": "O by 1.11 Å", "move_over_0.5_Å": "1 O", "bonds_broken": "1 Zn–O"}, "saddle": {"its_unstable_mode_moves_most": "H", "hydrogen": [{"nearest_O_Å": 2.175, "its_metals": "Zn at 1.66 Å (4 O), Sn at 1.80 Å (5 O)", "Bader_charge_e": -0.39}], "atoms_within_3.5_Å_of_the_moving_H_xyz": "H 0.00 0.00 0.00; Zn -1.56 0.29 -0.49; Sn 1.68 -0.61 0.27; O 1.04 0.20 1.90; O 0.72 -1.85 -1.21; O -0.61 0.90 -2.08; O -1.40 1.85 0.75; O 2.36 0.39 -1.46; Sn 0.88 -0.40 -2.72; O -2.15 -1.53 -1.21; O -1.44 -2.66 1.07; Sn -0.95 -3.13 -0.89; Zn -2.03 -1.41 2.42; Zn -0.60 2.50 2.34", "imaginary_wavenumber_cm⁻¹": 240}, "end": {"hydrogen_is": "H on metal", "hydrogen": [{"nearest_O_Å": 2.229, "its_metals": "Zn at 1.60 Å (4 O), Zn at 1.62 Å (3 O)", "Bader_charge_e": -0.39}]}, "end_over_the_start_eV": {"r²SCAN": 0.33, "HSE06": 0.25, "DD-PBE0": 0.25, "HISS": 0.14, "HSE06, relaxed": 0.25}, "barrier_eV": {"r²SCAN": 1.08, "HSE06": 1.08, "DD-PBE0": 1.08, "HISS": 1.11, "HSE06, relaxed": 1.07}, "barrier's_range_across_methods": {"eV": 0.05, "percent_of_their_mean": 4}, "zero-point_change_eV": -0.01, "rates": {"100 °C": {"prefactor_THz": 17.0, "log10_of_the_rate_per_second": {"r²SCAN": -1.4, "HSE06": -1.3, "DD-PBE0": -1.4, "HISS": -1.8, "HSE06, relaxed": -1.1}, "range_in_decades": 0.6, "H's_rate_over_D's": 1.2}, "250 °C": {"prefactor_THz": 19.0, "log10_of_the_rate_per_second": {"r²SCAN": 2.8, "HSE06": 2.9, "DD-PBE0": 2.8, "HISS": 2.6, "HSE06, relaxed": 3.0}, "range_in_decades": 0.5, "H's_rate_over_D's": 1.2}, "400 °C": {"prefactor_THz": 20.0, "log10_of_the_rate_per_second": {"r²SCAN": 5.2, "HSE06": 5.2, "DD-PBE0": 5.2, "HISS": 5.0, "HSE06, relaxed": 5.3}, "range_in_decades": 0.4, "H's_rate_over_D's": 1.2}}}]}], "note_on_the_runs": "A run of rough relaxations has up to four, with the time of all and the steps of the longest.", "run_times": ["rough r²SCAN relaxations of a search, in our DFT code, 10 runs (153 atoms): 127 to 661 s each on 4 vCPUs (AMD EPYC, Intel Xeon).", "rough r²SCAN bands, with their saddles and descents, in our DFT code, 40 runs (153 atoms): 187 to 5,871 s each on 4 vCPUs (AMD EPYC, AMD EPYC 9755, Intel Xeon).", "r²SCAN saddle search and single point, in our DFT code, 6 runs (153 atoms): 224 to 324 s each on 8 vCPUs (AMD EPYC 9755).", "single points in HSE06, DD-PBE0, HISS, with the search for lower states, in our DFT code, 10 runs (153 atoms): 35 to 50 s each on one H100.", "HSE06 saddle search and single point, in our DFT code, 5 runs (153 atoms): 26 to 27 s each on one H100.", "r²SCAN relaxation and single point, in our DFT code, 5 runs (153 atoms): 172 to 213 s each on 8 vCPUs (AMD EPYC 9755).", "HSE06 relaxation and single point, in our DFT code, 5 runs (153 atoms): 21 to 37 s each on one H100.", "the whole cell's rough r²SCAN force constants, by finite differences, in our DFT code, 7 runs (153 atoms): 131 to 159 s each on one H100."]}